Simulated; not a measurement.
{"formula": "Cs2PbZn2S4", "space_group": "C2/m", "property": "spin–orbit splittings at the band edges", "method": {"name": "r²SCAN with spin–orbit coupling", "program": "dft", "known_error": "In our tests on 11 semiconductors with no atom heavier than tellurium, r²SCAN's split-off energies were typically 5% under the measured ones (in Carrier and Wei, arXiv:cond-mat/0403409), while its gaps are usually too narrow, and its spin splittings have had only one test against measurement (Sakano et al., arXiv:1205.3005)."}, "notes": ["The bands, and so the gap, were made self-consistent with spin–orbit coupling, with no atom moved.", "The crystal has an inversion, which with time reversal keeps every level twofold, so no band's spins are split.", "Coordinates of k are in the reciprocal axes of the conventional cell.", "The remaining notes are on the crystal's structure and ground state.", "Without spin–orbit coupling, the gap in r²SCAN+rVV10 of a compound of Pb, Bi or Po can be far wider than the real one, as it is in PbTe and Bi₂Te₃.", "With spin–orbit coupling a gap in r²SCAN+rVV10 is usually too narrow, so it needn't be nearer the real one than the gap without."], "values": {"r²SCAN_gap_without_the_coupling_eV": 1.88, "r²SCAN_gap_with_the_coupling_eV": 1.68, "valence_top_at": "near k = (1, 0.18, −0.5)", "conduction_bottom_at": "zone-boundary point k = (0, 0, 0.5)", "valence_spin_splitting_meV": 0, "valence_spin_splitting_coefficient_α_eV_Å": 0, "conduction_spin_splitting_meV": 0, "conduction_spin_splitting_coefficient_α_eV_Å": 0}, "structure": {"cell": {"a": 15.822, "b": 4.065, "c": 8.074, "beta": 109.73}, "sites": [["Cs", "4i", 0.131, 0, 0.5333], ["Pb", "2a", 0, 0, 0], ["Zn", "4i", 0.3277, 0, 0.0293], ["S", "4i", 0.2054, 0, 0.1472], ["S", "4i", 0.4677, 0, 0.2342]], "relaxed_in": "r²SCAN+rVV10", "starting_structure": "a calculated one from the Alexandria database"}, "ground_state": {"method": "r²SCAN+rVV10", "program": "dft", "energy_above_hull_meV_per_atom": 21, "magnetic_order": "none"}, "notes_on_the_results": {"notes": ["Without the coupling, neither edge is a threefold level that lies clear of the other bands, so no split-off energy is given."]}, "run_times": {"this_property": ["r²SCAN single point, 2 runs (9 atoms): 5 s (36 k-points) and 9 s (160 k-points) on 4 vCPUs (AMD EPYC).", "r²SCAN single point with band energies, 3 runs (9 atoms, 36 k-points): from 8 s (bands at 45 k-points) to 21 s (bands at 86 k-points) on 4 vCPUs, summing to 42 s.", "r²SCAN+SOC single point with band energies (9 atoms, 36 k-points, with a search for the band edges over many further k-points): 9 s on 16 vCPUs (Intel Xeon).", "Together these used 6.1 vCPU-minutes."]}}